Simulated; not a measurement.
{"formula": "C11H20N2O", "space_group": "P2_1", "property": "effective masses", "method": {"name": "r²SCAN+rVV10 without spin–orbit coupling or phonons, as the bare bands' conductivity masses, averaged over each edge's carriers at 300 K", "program": "The DFT code and BoltzTraP2 26.3.1"}, "notes": ["A carrier's mass is the harmonic mean over directions.", "The distance to the next band is the least at one k-point, among the states within 0.1 eV of the edge.", "A density-of-states mass gives the effective density of states at 300 K, and can lie under the conductivity mass where a band isn't parabolic.", "Coordinates of k are in the reciprocal axes of the conventional cell.", "The remaining notes are on the crystal's structure and ground state.", "In a crystal of molecules, the gap in r²SCAN+rVV10 was typically 35 to 45% narrower than by G₀W₀ in our tests."], "caution": "Some of these results are doubtful; see the notes after them.", "structure": {"cell": {"a": 6.067, "b": 8.733, "c": 9.664, "beta": 92.3}, "sites": [["C", "2a", 0.0172, 0, 0.3511], ["C", "2a", 0.0385, 0.3341, 0.6822], ["C", "2a", 0.0733, 0.2178, 0.0935], ["C", "2a", 0.0723, 0.4623, 0.2132], ["C", "2a", 0.1423, 0.7556, 0.6966], ["C", "2a", 0.2414, 0.2827, 0.6063], ["C", "2a", 0.313, 0.2378, 0.0562], ["C", "2a", 0.3118, 0.491, 0.1801], ["C", "2a", 0.3659, 0.5568, 0.6016], ["C", "2a", 0.3747, 0.407, 0.049], ["C", "2a", 0.4329, 0.3927, 0.635], ["H", "2a", 0.0402, 0.014, 0.8661], ["H", "2a", 0.0357, 0.7655, 0.9901], ["H", "2a", 0.03, 0.0975, 0.1033], ["H", "2a", 0.0327, 0.5134, 0.3117], ["H", "2a", 0.0652, 0.0088, 0.4617], ["H", "2a", 0.0686, 0.321, 0.7942], ["H", "2a", 0.1047, 0.7638, 0.3475], ["H", "2a", 0.1573, 0.0393, 0.294], ["H", "2a", 0.202, 0.2824, 0.4944], ["H", "2a", 0.2875, 0.1654, 0.635], ["H", "2a", 0.2902, 0.4593, 0.9583], ["H", "2a", 0.3284, 0.5678, 0.4895], ["H", "2a", 0.3386, 0.1818, 0.9568], ["H", "2a", 0.3371, 0.6146, 0.169], ["H", "2a", 0.4196, 0.1799, 0.1342], ["H", "2a", 0.4185, 0.4522, 0.267], ["H", "2a", 0.4289, 0.8622, 0.4284], ["H", "2a", 0.4882, 0.3856, 0.7445], ["H", "2a", 0.4482, 0.9187, 0.9663], ["H", "2a", 0.4982, 0.6375, 0.627], ["O", "2a", 0.2601, 0.8516, 0.6424], ["N", "2a", 0.0298, 0.2983, 0.2221], ["N", "2a", 0.1734, 0.6003, 0.6791]], "relaxed_in": "r²SCAN+rVV10", "starting_structure": "a measured one from the Crystallography Open Database"}, "values": {"electron_mass_mₑ": 2.0, "electron_masses_by_direction_mₑ": {"along b": 1.2, "along c": 2.0, "normal to the bc plane": 4.5}, "electron_density_of_states_mass_mₑ": 2.0, "effective_density_of_conduction_states_at_300_K_per_cm3": 6.9e+19, "conduction_bottom_at": "zone-boundary point k = (0, 0, 0.5)", "distance_to_the_next_conduction_band_eV": 0.32, "hole_mass_mₑ": 25, "hole_masses_by_direction_mₑ": {"along b": 16, "at 27° from the normal to the bc plane": 29, "at 4° from [10−1]": 42}, "hole_density_of_states_mass_mₑ": 17, "effective_density_of_valence_states_at_300_K_per_cm3": 1.8e+21, "valence_top_at": "near k = (0, 0.33, 0)", "distance_to_the_next_valence_band_eV": 0.0}, "ground_state": {"method": "r²SCAN+rVV10", "program": "dft", "energy_above_hull_meV_per_atom": 94, "magnetic_order": "none"}, "notes_on_the_results": {"notes": ["The valence band comes within 0.02 eV of its top at the zone-boundary point k = (0, 0, 0.5) too.", "The remaining notes are on the crystal's structure and ground state.", "Its volume ends 7% smaller than in the measured structure from which it began. The calculation leaves out thermal and zero-point expansion."], "on_the_method": {"known_error": "We have no test on crystals of molecules or on bands as narrow as its holes', whose masses depend strongly on the functional, and whose real carriers often hop as small polarons."}}, "run_times": {"this_property": ["r²SCAN+rVV10 single point with band energies, 6 runs (68 atoms, 24 k-points): from 8 s (bands at 1 k-point) to 1.9 min (bands at 320 k-points) on 16 vCPUs, summing to 5.0 min.", "BoltzTraP2, band interpolation and Boltzmann transport (68 atoms, 6 bands, 484 irreducible k-points): 5 s on 4 vCPUs (AMD EPYC).", "Together these used 80 vCPU-minutes."]}}